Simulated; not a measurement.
{"material": "amorphous Hf₁O₁.₇₁N₀.₁₉ on monolayer MoS₂", "family": "amorphous insulators on monolayer channels", "design": {"channel": "MoS2", "host": "Hf", "guest": null, "share": 0.3, "nitrogen": 0.1}, "what": "one periodic stack of amorphous Hf₁O₁.₇₁N₀.₁₉ and monolayer MoS₂, with two interfaces", "formula": "Hf38Mo12H8N8O68S24", "method": "A stack is periodic, with one perfect trigonal prismatic sheet of 12 formula units between the two faces of a film of the insulator. The film was melted and quenched alone by the learned potential PET-MAD, with every mass set to 25 u, and four hydrogens on each face, which extra anions balance (two H₂O in an oxide). Restraints kept it within 21 Å, the anions apart, and each hydrogen on an anion near its face. That potential, with D3's dispersion, laid the sheet on the film and set the stack's height. Then r²SCAN+rVV10 relaxed its atoms for up to about eight steps at Γ, and r²SCAN at one other k-point lined up the sheet and the film's middle by the potentials at their atoms. The insulator's edges are medians over 6 cells of the glass alone, which PET-MAD quenched and r²SCAN relaxed. They are from PBE0 with 1/ε∞ of exact exchange, in one snapshot of PET-MAD's zero-point and 300 K vibrations. The sheet is cut from the 2H crystal, as r²SCAN+rVV10 relaxes that. Its edges are the free sheet's in HSE06, each moved as spin–orbit coupling moves r²SCAN's. The code is our DFT code, but for the crystal, the spin–orbit shifts and the glass's ε∞, which are VASP's.", "check_against_measurements": {"summary": "This method failed its check, against 20 barriers for holes by photoemission on MoS₂ and WS₂ of one or more layers. A change of insulator was 1.31 eV off (root mean square), where 0.5 was allowed and predicting no change gives 1.28. The values were 1.0 eV off, and the worst, one each of TiO₂ and ZnO, 2.5 eV. Three changes of channel on silica were 0.95 eV off, against 0.57. Six conduction edges by internal photoemission were from 0.4 eV too low to 1.4 eV too high. These figures are from before hydrogen was tethered to the anions in the melt. The channel's gap, which the barrier for electrons subtracts, is unchecked, as are the density, the permittivity and the bonds.", "properties": {}}, "caveats": ["The barriers rest on the dipoles of the film's faces, which the potential and the assumed amount of hydrogen set, and the standard errors leave that out. The potential feels no long-range field, and nothing keeps a film unpolarised. So a stack's barriers are for the film's middle, between faces whose own can differ by 2 eV. An insulator that is grown on a sheet may meet it quite differently, and its screening of the sheet's gap isn't included.", "A stack has a gap if r²SCAN gives it over 0.3 eV at its one k-point. The others are averaged in, and the mean is unsound if they are the majority.", "By our own rule, a cell is partly crystallised if its cations' strongest Bragg peak is over half a perfect crystal's. Glassy ones have 0.15 to 0.4 of it, and some lie between.", "The hybrid's gaps of these glasses can miss those of real films by about 2 eV either way. Silica's is 9.9 eV against a measured 8.9 (Afanas'ev and Stesmans, 2000).", "The quick quench leaves defects in some films, such as molecules of water, or silicon with under four anions."], "against_photoemission": "This very pair wasn't compared. In the check's HfO₂ on multilayer MoS₂, the barrier for holes is 0.19 eV above the median of 2 series of measurements (whose values span 0.2 eV). Nitrogen moves the valence edge, and this design may miss by another amount.", "this_stack": {"electron_barrier_ev": 2.398, "hole_barrier_ev": 0.809, "r2scan_gap_at_one_k_point_ev": 1.423}, "mean_of_all_stacks": {"electron_barrier_ev": 2.334, "hole_barrier_ev": 0.873, "percent_with_a_gap": 100.0}, "partly_crystallised": false, "strongest_bragg_peak_of_the_cations": 0.377, "closest_pair_across_without_hydrogen": {"atoms": "S–O", "angstrom": 3.02}, "hydrogens_on_no_anion": 0, "oxygens_with_two_or_more_hydrogens": 0, "quench_ps": 13.8, "structure_from_learned_potential": {"lattice_angstrom": [[11.0, 0.0, 0.0], [-5.5, 9.526, 0.0], [0.0, 0.0, 23.23]], "sites_fractional": [["Mo", 0.156, 0.6723, 0.0682], ["S", 0.8222, 0.3384, 0.9999], ["S", 0.8205, 0.3377, 0.1305], ["Mo", 0.3216, 0.0047, 0.0692], ["S", 0.9911, 0.6743, 0.0009], ["S", 0.9886, 0.6714, 0.1349], ["Mo", 0.1557, 0.1717, 0.0688], ["S", 0.8236, 0.839, 0.0014], ["S", 0.8229, 0.8403, 0.1354], ["Mo", 0.3219, 0.5048, 0.0688], ["S", 0.9904, 0.1707, 0.0006], ["S", 0.9885, 0.1731, 0.1347], ["Mo", 0.4894, 0.8391, 0.0685], ["S", 0.158, 0.5069, 0.001], ["S", 0.1544, 0.5048, 0.1348], ["Mo", 0.4897, 0.3397, 0.0691], ["S", 0.1563, 0.0058, 0.002], ["S", 0.1551, 0.0054, 0.136], ["Mo", 0.657, 0.673, 0.0685], ["S", 0.3224, 0.3384, 0.0022], ["S", 0.3228, 0.3387, 0.1358], ["Mo", 0.8224, 0.0052, 0.0678], ["S", 0.4887, 0.6714, 0.0022], ["S", 0.4896, 0.6724, 0.1354], ["Mo", 0.6541, 0.1691, 0.067], ["S", 0.3227, 0.8393, 0.0016], ["S", 0.3224, 0.8382, 0.1357], ["Mo", 0.8229, 0.5076, 0.0668], ["S", 0.4874, 0.1728, 0.003], ["S", 0.4906, 0.172, 0.1354], ["Mo", 0.9894, 0.839, 0.0686], ["S", 0.6548, 0.5058, 0.001], ["S", 0.6582, 0.5073, 0.1352], ["Mo", 0.9907, 0.3384, 0.0666], ["S", 0.6552, 0.0038, 0.0006], ["S", 0.6566, 0.0062, 0.1349], ["O", 0.7421, 0.0258, 0.7235], ["N", 0.3385, 0.91, 0.6612], ["O", 0.4884, 0.2449, 0.6132], ["Hf", 0.1603, 0.1111, 0.4129], ["O", 0.6824, 0.224, 0.6725], ["N", 0.5808, 0.7288, 0.554], ["O", 0.4563, 0.091, 0.877], ["Hf", 0.156, 0.3725, 0.5325], ["O", 0.2386, 0.9112, 0.765], ["O", 0.0163, 0.391, 0.5886], ["O", 0.7754, 0.3567, 0.5688], ["Hf", 0.1465, 0.5929, 0.399], ["O", 0.6205, 0.8089, 0.8739], ["O", 0.5887, 0.2956, 0.3684], ["O", 0.9476, 0.1167, 0.2743], ["O", 0.4856, 0.4361, 0.735], ["Hf", 0.1037, 0.4202, 0.7347], ["Hf", 0.2973, 0.9649, 0.328], ["Hf", 0.5445, 0.2147, 0.4486], ["Hf", 0.8791, 0.9747, 0.6902], ["O", 0.3401, 0.0574, 0.4127], ["O", 0.2314, 0.5814, 0.55], ["O", 0.6117, 0.5261, 0.6321], ["O", 0.9866, 0.4398, 0.4678], ["Hf", 0.4589, 0.041, 0.5933], ["O", 0.1615, 0.6324, 0.7441], ["O", 0.2253, 0.0489, 0.5909], ["O", 0.9927, 0.5465, 0.3385], ["O", 0.3717, 0.1667, 0.7131], ["N", 0.496, 0.631, 0.4237], ["Hf", 0.0387, 0.055, 0.558], ["O", 0.2734, 0.4311, 0.696], ["Hf", 0.264, 0.2634, 0.7486], ["Hf", 0.9534, 0.5154, 0.5463], ["O", 0.1479, 0.7912, 0.388], ["Hf", 0.41, 0.6754, 0.4971], ["O", 0.6401, 0.359, 0.2593], ["O", 0.9705, 0.0996, 0.3995], ["O", 0.3123, 0.2771, 0.3738], ["O", 0.1399, 0.3193, 0.7926], ["Hf", 0.2544, 0.8899, 0.477], ["O", 0.7088, 0.1943, 0.4565], ["O", 0.1031, 0.9839, 0.3426], ["Hf", 0.0133, 0.3085, 0.2956], ["O", 0.7154, 0.6116, 0.4615], ["O", 0.3228, 0.7624, 0.4424], ["O", 0.0923, 0.3744, 0.3755], ["Hf", 0.7808, 0.3913, 0.3187], ["O", 0.7311, 0.766, 0.6814], ["Hf", 0.8966, 0.9582, 0.3265], ["N", 0.3531, 0.8551, 0.5472], ["O", 0.0372, 0.6526, 0.6183], ["Hf", 0.3565, 0.2527, 0.5539], ["O", 0.0038, 0.7903, 0.713], ["Hf", 0.8436, 0.6797, 0.6457], ["N", 0.7545, 0.1148, 0.8351], ["Hf", 0.4747, 0.3167, 0.3057], ["O", 0.8851, 0.8045, 0.2798], ["O", 0.9107, 0.3874, 0.2496], ["O", 0.2043, 0.2124, 0.4919], ["O", 0.3742, 0.6882, 0.6619], ["Hf", 0.6696, 0.8994, 0.8008], ["O", 0.4699, 0.9584, 0.3386], ["Hf", 0.4153, 0.0916, 0.7962], ["Hf", 0.2457, 0.7193, 0.6093], ["O", 0.9786, 0.8973, 0.6233], ["O", 0.8319, 0.2483, 0.3497], ["Hf", 0.0593, 0.9344, 0.7925], ["N", 0.2325, 0.393, 0.2734], ["O", 0.7962, 0.5252, 0.7065], ["O", 0.8617, 0.9026, 0.5139], ["Hf", 0.7647, 0.2182, 0.7527], ["Hf", 0.967, 0.6151, 0.7626], ["O", 0.3883, 0.4548, 0.5482], ["Hf", 0.4949, 0.6005, 0.6885], ["O", 0.2406, 0.1231, 0.8168], ["O", 0.5077, 0.7318, 0.7539], ["Hf", 0.9126, 0.7655, 0.4801], ["O", 0.4064, 0.0966, 0.5142], ["O", 0.8707, 0.0558, 0.6094], ["O", 0.1535, 0.8081, 0.2723], ["O", 0.644, 0.0561, 0.5788], ["Hf", 0.1805, 0.9706, 0.6723], ["O", 0.9599, 0.1877, 0.5104], ["O", 0.5837, 0.8907, 0.4629], ["Hf", 0.9797, 0.7323, 0.3313], ["Hf", 0.3297, 0.4762, 0.3717], ["O", 0.9364, 0.2727, 0.6931], ["O", 0.1705, 0.2467, 0.5939], ["Hf", 0.697, 0.9288, 0.5325], ["O", 0.5112, 0.5142, 0.3245], ["O", 0.3507, 0.1256, 0.2779], ["O", 0.1041, 0.9565, 0.4811], ["O", 0.6834, 0.8402, 0.3479], ["O", 0.6067, 0.261, 0.7703], ["O", 0.7794, 0.5637, 0.3461], ["O", 0.2469, 0.4866, 0.4555], ["O", 0.8642, 0.9174, 0.7859], ["O", 0.504, 0.9647, 0.7809], ["O", 0.923, 0.4136, 0.7791], ["O", 0.8256, 0.6354, 0.5583], ["Hf", 0.5812, 0.343, 0.689], ["N", 0.3094, 0.642, 0.3452], ["Hf", 0.8256, 0.2289, 0.614], ["O", 0.5335, 0.3587, 0.4984], ["Hf", 0.4913, 0.8117, 0.3783], ["O", 0.888, 0.802, 0.396], ["Hf", 0.6663, 0.6533, 0.3793], ["Hf", 0.3612, 0.8076, 0.7318], ["O", 0.9814, 0.7372, 0.825], ["N", 0.0927, 0.0734, 0.7179], ["O", 0.0575, 0.7039, 0.4948], ["Hf", 0.6068, 0.5579, 0.5389], ["Hf", 0.904, 0.2436, 0.4321], ["H", 0.1411, 0.8371, 0.2347], ["H", 0.8655, 0.3542, 0.2121], ["H", 0.2829, 0.4865, 0.2523], ["H", 0.2394, 0.3215, 0.2477], ["H", 0.591, 0.7619, 0.9103], ["H", 0.4364, 0.1258, 0.9116], ["H", 0.6876, 0.1191, 0.8645], ["H", 0.8497, 0.1554, 0.8548]]}, "structure_after_r2scan": {"lattice_angstrom": [[11.0, 0.0, 0.0], [-5.5, 9.526, 0.0], [0.0, 0.0, 23.23]], "sites_fractional": [["Mo", 0.1337, 0.7252, 0.0664], ["S", 0.8001, 0.3924, 0.9984], ["S", 0.7992, 0.3919, 0.1317], ["Mo", 0.2999, 0.0587, 0.0663], ["S", 0.9675, 0.7263, 0.9991], ["S", 0.967, 0.725, 0.1338], ["Mo", 0.1343, 0.2254, 0.0661], ["S", 0.8014, 0.8927, 0.9995], ["S", 0.8006, 0.8926, 0.1342], ["Mo", 0.2999, 0.5586, 0.0663], ["S", 0.9671, 0.2248, 0.9988], ["S", 0.9684, 0.2264, 0.133], ["Mo", 0.4674, 0.8928, 0.0665], ["S", 0.1342, 0.5594, 0.9987], ["S", 0.1329, 0.5579, 0.1335], ["Mo", 0.4679, 0.3932, 0.0661], ["S", 0.1332, 0.058, 0.999], ["S", 0.1342, 0.0592, 0.134], ["Mo", 0.6344, 0.726, 0.0667], ["S", 0.3006, 0.3924, 0.9989], ["S", 0.3013, 0.3924, 0.133], ["Mo", 0.8005, 0.0588, 0.0665], ["S", 0.4668, 0.7256, 0.9998], ["S", 0.4668, 0.7255, 0.1338], ["Mo", 0.6333, 0.2248, 0.0657], ["S", 0.3003, 0.8919, 0.9992], ["S", 0.3004, 0.8926, 0.1336], ["Mo", 0.8003, 0.5596, 0.0659], ["S", 0.4664, 0.2261, 0.9994], ["S", 0.4673, 0.2256, 0.1332], ["Mo", 0.9673, 0.8924, 0.0669], ["S", 0.6341, 0.5602, 0.9988], ["S", 0.6342, 0.5592, 0.1338], ["Mo", 0.9674, 0.3924, 0.0655], ["S", 0.6341, 0.0579, 0.9988], ["S", 0.634, 0.0596, 0.1338], ["O", 0.7491, 0.0105, 0.7239], ["N", 0.349, 0.8972, 0.6621], ["O", 0.4947, 0.2312, 0.6134], ["Hf", 0.1647, 0.0918, 0.4141], ["O", 0.6879, 0.2077, 0.6726], ["N", 0.5869, 0.7126, 0.5551], ["O", 0.4682, 0.0877, 0.8788], ["Hf", 0.1642, 0.3579, 0.5339], ["O", 0.2507, 0.8977, 0.7661], ["O", 0.0232, 0.3749, 0.5891], ["O", 0.7846, 0.3461, 0.5711], ["Hf", 0.1494, 0.5747, 0.3989], ["O", 0.6257, 0.7937, 0.874], ["O", 0.5914, 0.2758, 0.3675], ["O", 0.953, 0.1024, 0.2767], ["O", 0.4951, 0.424, 0.7348], ["Hf", 0.1102, 0.4051, 0.7348], ["Hf", 0.301, 0.9455, 0.3284], ["Hf", 0.5478, 0.1985, 0.4483], ["Hf", 0.8879, 0.9608, 0.6907], ["O", 0.3449, 0.0369, 0.4128], ["O", 0.2344, 0.5667, 0.5507], ["O", 0.6222, 0.5123, 0.6323], ["O", 0.9895, 0.4243, 0.4675], ["Hf", 0.4682, 0.028, 0.5938], ["O", 0.17, 0.6186, 0.7438], ["O", 0.2329, 0.0331, 0.5916], ["O", 0.9982, 0.5246, 0.335], ["O", 0.382, 0.1535, 0.7142], ["N", 0.5013, 0.6128, 0.4253], ["Hf", 0.0453, 0.0392, 0.5592], ["O", 0.2806, 0.4178, 0.6967], ["Hf", 0.2729, 0.2511, 0.7492], ["Hf", 0.9639, 0.5014, 0.5468], ["O", 0.1519, 0.7708, 0.387], ["Hf", 0.4157, 0.6591, 0.4983], ["O", 0.6416, 0.345, 0.2593], ["O", 0.9759, 0.0821, 0.4008], ["O", 0.3192, 0.2583, 0.3761], ["O", 0.1466, 0.3046, 0.7928], ["Hf", 0.261, 0.8723, 0.4779], ["O", 0.7128, 0.1801, 0.4569], ["O", 0.1078, 0.9656, 0.3436], ["Hf", 0.0168, 0.2934, 0.2967], ["O", 0.7223, 0.5953, 0.4624], ["O", 0.3291, 0.7453, 0.4422], ["O", 0.0964, 0.3566, 0.3767], ["Hf", 0.7821, 0.3721, 0.3182], ["O", 0.7392, 0.7512, 0.6826], ["Hf", 0.9021, 0.941, 0.328], ["N", 0.3606, 0.8407, 0.5481], ["O", 0.047, 0.641, 0.6188], ["Hf", 0.3627, 0.2363, 0.5536], ["O", 0.0141, 0.7766, 0.7146], ["Hf", 0.8532, 0.6652, 0.646], ["N", 0.7655, 0.1017, 0.8359], ["Hf", 0.4753, 0.2985, 0.306], ["O", 0.8901, 0.7874, 0.2805], ["O", 0.9053, 0.3584, 0.2471], ["O", 0.2083, 0.194, 0.4928], ["O", 0.3873, 0.6775, 0.6625], ["Hf", 0.6804, 0.8859, 0.8008], ["O", 0.4738, 0.9383, 0.3378], ["Hf", 0.4265, 0.0805, 0.7966], ["Hf", 0.2556, 0.7056, 0.6109], ["O", 0.9866, 0.8828, 0.6251], ["O", 0.8363, 0.2327, 0.3506], ["Hf", 0.0699, 0.9205, 0.7932], ["N", 0.2356, 0.3645, 0.2748], ["O", 0.8064, 0.511, 0.7066], ["O", 0.8696, 0.8885, 0.5145], ["Hf", 0.7718, 0.204, 0.7529], ["Hf", 0.9758, 0.6009, 0.7636], ["O", 0.3942, 0.4398, 0.5479], ["Hf", 0.5073, 0.5904, 0.6891], ["O", 0.2497, 0.1099, 0.8172], ["O", 0.517, 0.719, 0.7552], ["Hf", 0.9188, 0.7496, 0.4808], ["O", 0.4131, 0.0811, 0.5146], ["O", 0.8786, 0.0408, 0.6102], ["O", 0.1566, 0.7905, 0.2715], ["O", 0.6524, 0.0418, 0.5786], ["Hf", 0.1904, 0.957, 0.6729], ["O", 0.9667, 0.1749, 0.5113], ["O", 0.5901, 0.8744, 0.4636], ["Hf", 0.9834, 0.7128, 0.3314], ["Hf", 0.3349, 0.4572, 0.3748], ["O", 0.9431, 0.2558, 0.6934], ["O", 0.1782, 0.2307, 0.5947], ["Hf", 0.7036, 0.9122, 0.5329], ["O", 0.5163, 0.4965, 0.3264], ["O", 0.3534, 0.1061, 0.2787], ["O", 0.1108, 0.9391, 0.4817], ["O", 0.6888, 0.8221, 0.3491], ["O", 0.6168, 0.2494, 0.7709], ["O", 0.7858, 0.5445, 0.3486], ["O", 0.2504, 0.4694, 0.4568], ["O", 0.8728, 0.9016, 0.7857], ["O", 0.5153, 0.9543, 0.782], ["O", 0.931, 0.3986, 0.7791], ["O", 0.8348, 0.6234, 0.5587], ["Hf", 0.59, 0.33, 0.6886], ["N", 0.3138, 0.6214, 0.3458], ["Hf", 0.8328, 0.2137, 0.6142], ["O", 0.5378, 0.3432, 0.4975], ["Hf", 0.496, 0.7942, 0.379], ["O", 0.8936, 0.7849, 0.3965], ["Hf", 0.6713, 0.6356, 0.3805], ["Hf", 0.3711, 0.7954, 0.7332], ["O", 0.9934, 0.724, 0.8262], ["N", 0.1028, 0.0601, 0.7183], ["O", 0.0644, 0.6875, 0.4942], ["Hf", 0.6139, 0.5418, 0.5395], ["Hf", 0.9091, 0.2278, 0.4329], ["H", 0.1413, 0.8282, 0.2364], ["H", 0.8525, 0.3163, 0.2126], ["H", 0.2928, 0.4548, 0.2522], ["H", 0.2354, 0.2853, 0.2518], ["H", 0.5802, 0.7464, 0.9088], ["H", 0.4511, 0.1388, 0.9083], ["H", 0.6983, 0.1057, 0.8652], ["H", 0.8615, 0.1443, 0.8552]]}, "definitions": "The barrier for holes is the channel's valence edge less the insulator's, and that for electrons is the insulator's conduction edge less the channel's. By our own rule, the glass's valence edge passes over one filled level for every 20 anions, which in oxides usually puts it 0.2 to 0.7 eV under the highest, and with nitrogen can put it further. Its conduction edge passes over up to as many empty levels that are spread over fewer than ten atoms.", "run_times": ["r²SCAN and HSE06 on the channel in our DFT code, 2 runs (3 to 12 atoms): 8 to 30 s each on 16 vCPUs (AMD EPYC, Intel Xeon).", "melt, quench and vibrations of the glass with PET-MAD, 6 runs (99 atoms): 1,754 to 2,446 s each on 4 vCPUs (AMD EPYC).", "r²SCAN relaxation of the glass in our DFT code, 6 runs (99 atoms): 129 to 827 s each on 16 vCPUs (AMD EPYC, Intel Xeon).", "levels of the glass in our DFT code, once with HSE06 and twice with dielectric-dependent PBE0, 6 runs (99 atoms): 423 to 873 s each on 16 vCPUs (AMD EPYC, Intel Xeon).", "melt and quench of the film with PET-MAD, 16 runs (122 atoms): 1,343 to 2,650 s each on 4 vCPUs (AMD EPYC).", "relaxation of the sheet on the film with PET-MAD and D3, 16 runs (158 atoms): 455 to 1,662 s each on 4 vCPUs (AMD EPYC).", "r²SCAN+rVV10 relaxation of the stack in our DFT code, 16 runs (158 atoms): 114 to 162 s each on 16 vCPUs (AMD EPYC)."]}